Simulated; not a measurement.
{"formula": "VAl10", "space_group": "Fd-3m", "property": "a calculation that gave no result", "of": {"calculation": "the Boltzmann equation for a metal", "settings": {"spin-orbit": false, "functional": "r2SCAN"}}, "method": {"name": "An attempt at harmonic phonons and their coupling to the electrons by linear response in r²SCAN, without spin–orbit coupling, and then at the Boltzmann equation", "program": "dft"}, "structure": {"origin_choice": 2, "cell": {"a": 14.339}, "sites": [["V", "16c", 0, 0, 0], ["Al", "16d", 0.5, 0.5, 0.5], ["Al", "48f", 0.2649, 0.125, 0.125], ["Al", "96g", 0.0597, 0.0597, 0.8233]], "relaxed_in": "r²SCAN", "starting_structure": "a calculated one from the Materials Project"}, "ground_state": {"method": "r²SCAN", "program": "dft", "energy_above_hull_meV_per_atom": 25, "magnetic_order": "none"}, "notes_on_the_results": {"notes": ["No value is given. The calculation needed more memory than a run is given here."]}, "run_times": {"this_calculation": ["r²SCAN single point (44 atoms, 16 k-points): 8 s on 4 vCPUs (AMD EPYC).", "r²SCAN relaxation, 2 runs (44 atoms, 3 steps): 8 s (4×4×4 k-mesh) and 11 s (5×5×5 k-mesh) on 16 vCPUs (AMD EPYC).", "r²SCAN DFPT electron–phonon coupling with its ground state, Boltzmann resistivity and Eliashberg equations, out of memory (44 atoms, 32 k-points, 4-point q-mesh): 1.9 h on 60 vCPUs (Intel Xeon).", "Together these used 112 vCPU-hours."]}}